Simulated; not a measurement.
{"material": "amorphous SiO₂/largely crystalline HfO₂ with an oxide layer of 75% Ti and 25% Li", "family": "dipole layers between amorphous silica and largely crystalline hafnia", "design": {"dopant": "Li", "codopant": "Ti", "share": 75}, "added_cations_1e14_per_cm2": {"Li": 1.81, "Ti": 5.44}, "method": "Learned potentials made this structure. NEP89 quenched the two films, and PET-MAD relaxed them, and then, with every mass set to 25 u, melted the middle of the stack at 5000 K, held it at 3200 K for 4.5 ps, cooled it to 1400 K in 9 ps and then to 100 K, and relaxed it. r²SCAN at 500 eV (PAW, Γ point, dipole correction) then relaxed it for up to 12 steps, towards 0.12 eV/Å. Atoms tagged 0 stayed where the potentials put them, and those tagged 2 moved as one body. The undoped stacks' and crystalline oxides' values were calculated beforehand in the DFT code, with the same PAW files. A threshold shift is the vacuum step of a blank, which is the same stack with a layer of HfO₂, less this stack's.", "check_against_measurements": "This method missed its check: for six elements, differences between mean shifts were 0.32 V off, where 0.25 was allowed and predicting no change gives 0.44. That supports a large change's direction, and not its size. The other quantities are unchecked. No measured shift was compared for Li. Measured with Ti alone, in other stacks: about +0.25 V for 1 nm of its oxide (Maeng et al., Applied Physics Letters 96, 082905, 2010).", "limits": "There is no silicon channel, gate metal or fixed charge, and the layer was put at the interface by hand. The potentials have no explicit long-range electrostatics. PET-MAD's energies favour large dipoles more than r²SCAN's do, so it probably exaggerates differences between layers. The slab's free faces can set its gap. The melt's height is fixed by an assumed volume for each oxide, which the added thickness mostly repeats.", "note": "This is one small glass. Its step scatters from glass to glass by 0.6 to 1.2 V, depending on the layer, so only the mean of many is a prediction. A state's shares are as the DFT code divides it among the atoms, and another division would give other shares.", "zero_of_the_shifts": "The blank only adds HfO₂ to HfO₂, which should shift nothing, yet its vacuum step lies 0.26 ± 0.05 V from that of the stack with no layer, for an unknown cause. So the zero of these shifts is unsure by about that much, and those from the blank were mostly more negative than the measured ones.", "threshold_shift_of_all_cells_V": {"mean": -0.454, "standard_error": 0.077, "cells": 128, "mean_from_the_stack_with_no_layer": -0.189}, "r2SCAN": {"vacuum_step_hafnia_less_silica_eV": -0.404, "slab_gap_eV": 2.489, "highest_filled_state_shares": {"O": 0.96, "Si": 0.0, "Hf": 0.04, "Ti": 0.0, "Li": 0.0}, "lowest_empty_state_shares": {"O": 0.2, "Si": 0.02, "Hf": 0.0, "Ti": 0.78, "Li": 0.0}, "threshold_shift_V": -0.962, "largest_force_left_eV_per_angstrom": 1.037, "dopants": {"Li": {"effective_coordination_number": 2.67, "oxygen_bond_angstrom": 1.885, "share_of_its_oxygens_on_Si": 0.67, "share_of_its_oxygens_on_Hf": 0.5}, "Ti": {"effective_coordination_number": 4.08, "oxygen_bond_angstrom": 1.851, "share_of_its_oxygens_on_Si": 0.59, "share_of_its_oxygens_on_Hf": 0.27}}, "Si_O_Si_bridges": 41, "oxygens_on_one_Si": 14, "O_O_bonds": 0}, "structure_from_the_learned_potentials": {"cell_angstrom": [10.5, 10.5, 29.0], "elements": "O O O O O Si Si O Si Si Si Si O O O O O O Si O O O Si O Si Si O Si Si O O O O O O Si O O O O Si O O O O Si Si Si O O O Si Si Si O O O O O O O Si O O O Si O O Si Si O O Hf O O O Hf Hf O O O O Hf O O Hf O O Hf O Hf O O O Hf O O O O O Hf Hf O O O O O O O Hf O O O O O O O Hf Hf Hf Hf O O O O O Hf O O Hf Hf O O Hf Hf O O Hf Hf O Hf Hf O O O Ti O O Ti Ti Ti O O O Ti O O Ti O Li O O O O Li", "tags": "000111011101001011000011101100111010001100010100101011000010011110001111122112112121112111222211122221122222211211121122211122222212112112111221111111111111111111111", "positions_angstrom": [[0.65, 7.372, 8.793], [7.923, 1.244, 9.022], [8.606, 9.774, 6.009], [1.554, 3.058, 15.241], [2.328, 0.51, 11.426], [7.361, 7.223, 10.116], [7.054, 9.508, 6.451], [6.051, 8.181, 10.296], [8.22, 2.817, 9.346], [4.502, 8.202, 10.86], [3.577, 5.791, 7.384], [1.388, 1.098, 12.576], [9.646, 9.429, 8.316], [1.666, 3.479, 5.457], [8.807, 7.991, 10.293], [0.365, 2.667, 7.555], [9.643, 2.805, 10.156], [1.492, 6.607, 11.081], [6.63, 6.561, 7.187], [2.725, 1.775, 7.078], [2.504, 6.864, 6.785], [7.392, 6.573, 8.631], [2.211, 3.951, 12.514], [1.14, 2.729, 12.291], [5.075, 3.064, 13.281], [6.426, 0.661, 8.759], [5.803, 0.532, 10.234], [7.276, 4.496, 11.671], [10.016, 9.482, 6.748], [9.395, 3.806, 5.684], [7.131, 3.574, 10.319], [7.316, 6.051, 11.234], [7.916, 1.508, 11.839], [0.58, 0.2, 6.565], [10.301, 0.789, 12.513], [1.262, 1.297, 7.568], [8.175, 3.65, 7.997], [7.003, 2.709, 5.758], [5.263, 1.738, 12.365], [4.068, 6.653, 10.744], [0.353, 3.848, 6.408], [1.536, 0.612, 8.997], [5.041, 6.431, 7.475], [6.793, 9.97, 12.479], [3.737, 4.37, 6.638], [0.982, 6.63, 12.64], [5.783, 1.675, 6.067], [3.136, 2.977, 6.073], [6.014, 4.241, 12.658], [4.432, 2.27, 5.34], [1.287, 5.107, 13.119], [7.929, 3.869, 6.41], [2.753, 5.805, 10.38], [2.026, 10.075, 10.167], [6.676, 9.743, 8.024], [6.801, 7.912, 6.282], [5.627, 1.62, 7.701], [6.175, 0.134, 5.625], [1.889, 5.757, 15.629], [0.434, 5.36, 7.025], [0.163, 8.031, 6.332], [10.156, 8.458, 9.502], [0.666, 9.228, 10.51], [3.533, 3.55, 13.324], [3.376, 9.123, 10.031], [0.928, 6.899, 7.238], [2.892, 5.455, 8.815], [7.207, 5.324, 6.3], [6.423, 0.854, 11.706], [2.062, 4.255, 16.191], [2.753, 4.343, 11.048], [1.338, 3.857, 17.672], [10.299, 2.448, 18.292], [1.558, 0.098, 21.647], [10.302, 8.203, 23.657], [6.826, 6.353, 20.055], [10.249, 7.665, 18.404], [3.305, 1.515, 22.131], [3.237, 6.573, 20.035], [3.219, 7.971, 16.186], [6.807, 0.145, 23.602], [8.895, 9.451, 14.306], [10.303, 6.763, 22.134], [5.364, 10.019, 14.924], [8.978, 9.144, 17.68], [8.456, 5.134, 19.381], [5.054, 7.878, 21.844], [1.821, 7.658, 13.578], [1.526, 10.366, 19.54], [6.654, 9.337, 19.34], [5.055, 9.351, 23.232], [8.566, 5.35, 21.648], [3.305, 0.146, 23.604], [8.552, 7.876, 21.846], [3.285, 2.48, 18.162], [3.298, 1.302, 19.977], [10.327, 3.946, 19.707], [6.801, 8.204, 23.66], [5.054, 2.629, 21.84], [6.806, 5.394, 23.603], [5.055, 4.101, 23.231], [1.512, 5.093, 19.553], [10.224, 9.144, 19.905], [10.308, 5.394, 23.607], [3.305, 5.396, 23.605], [3.306, 8.206, 23.658], [8.566, 0.098, 21.648], [1.557, 5.348, 21.648], [10.307, 0.144, 23.605], [3.132, 7.72, 18.248], [10.305, 6.45, 20.055], [8.555, 2.627, 21.845], [4.729, 6.52, 17.899], [10.475, 1.254, 19.996], [10.119, 7.608, 15.748], [1.554, 7.876, 21.847], [1.479, 6.493, 18.101], [9.683, 10.052, 16.067], [3.303, 6.766, 22.133], [6.802, 6.765, 22.134], [1.555, 9.351, 23.233], [6.429, 4.033, 18.969], [8.64, 3.591, 17.872], [3.61, 4.01, 16.682], [5.06, 0.102, 21.647], [10.307, 2.954, 23.655], [8.555, 9.35, 23.233], [6.803, 2.955, 23.656], [1.558, 2.626, 21.843], [1.557, 4.1, 23.232], [8.475, 10.13, 19.561], [3.307, 2.954, 23.657], [1.078, 9.735, 15.595], [5.089, 5.428, 19.506], [6.804, 1.517, 22.132], [3.548, 9.34, 19.359], [8.732, 1.086, 18.238], [8.558, 4.1, 23.232], [5.142, 0.044, 19.602], [6.859, 1.339, 19.992], [7.111, 2.287, 18.135], [10.306, 1.513, 22.131], [5.056, 5.351, 21.646], [3.359, 4.055, 19.447], [9.908, 6.993, 12.897], [9.495, 2.478, 11.909], [4.556, 8.547, 12.446], [5.465, 2.624, 14.764], [1.697, 1.179, 15.635], [5.899, 8.882, 13.651], [8.938, 7.645, 14.326], [1.405, 8.964, 18.077], [8.799, 6.358, 17.971], [1.605, 1.295, 18.032], [5.302, 1.131, 15.816], [8.66, 4.033, 12.435], [10.32, 1.42, 16.213], [1.666, 7.69, 15.398], [7.068, 7.532, 14.154], [4.204, 5.806, 16.26], [6.991, 1.283, 16.37], [3.414, 1.28, 16.288], [5.107, 1.479, 18.013], [2.179, 0.856, 13.91], [8.764, 10.247, 12.611]]}, "structure_after_r2SCAN": {"cell_angstrom": [10.5, 10.5, 29.0], "elements": "O O O O O Si Si O Si Si Si Si O O O O O O Si O O O Si O Si Si O Si Si O O O O O O Si O O O O Si O O O O Si Si Si O O O Si Si Si O O O O O O O Si O O O Si O O Si Si O O Hf O O O Hf Hf O O O O Hf O O Hf O O Hf O Hf O O O Hf O O O O O Hf Hf O O O O O O O Hf O O O O O O O Hf Hf Hf Hf O O O O O Hf O O Hf Hf O O Hf Hf O O Hf Hf O Hf Hf O O O Ti O O Ti Ti Ti O O O Ti O O Ti O Li O O O O Li", "tags": "000111011101001011000011101100111010001100010100101011000010011110001111122112112121112111222211122221122222211211121122211122222212112112111221111111111111111111111", "positions_angstrom": [[0.65, 7.372, 8.793], [7.923, 1.244, 9.022], [8.606, 9.774, 6.009], [1.65, 2.788, 15.634], [2.196, 0.448, 11.575], [7.362, 7.223, 10.121], [7.054, 9.508, 6.451], [6.089, 8.23, 10.286], [8.215, 2.821, 9.358], [4.538, 8.218, 10.858], [3.577, 5.791, 7.384], [1.302, 1.045, 12.77], [9.646, 9.429, 8.316], [1.666, 3.479, 5.457], [8.818, 7.952, 10.281], [0.365, 2.667, 7.555], [9.631, 2.793, 10.183], [1.669, 6.741, 11.247], [6.63, 6.561, 7.187], [2.725, 1.775, 7.078], [2.504, 6.864, 6.785], [7.392, 6.573, 8.631], [2.146, 3.964, 12.55], [1.145, 2.675, 12.388], [5.016, 3.048, 13.283], [6.426, 0.661, 8.759], [5.816, 0.541, 10.245], [7.245, 4.497, 11.672], [10.016, 9.482, 6.748], [9.395, 3.806, 5.684], [7.12, 3.602, 10.298], [7.278, 6.057, 11.245], [7.855, 1.604, 11.868], [0.58, 0.2, 6.565], [10.195, 0.833, 12.695], [1.262, 1.297, 7.568], [8.175, 3.65, 7.997], [7.003, 2.709, 5.758], [5.205, 1.702, 12.386], [4.154, 6.66, 10.645], [0.353, 3.848, 6.408], [1.536, 0.612, 8.997], [5.041, 6.431, 7.475], [6.838, 10.012, 12.551], [3.737, 4.37, 6.638], [1.126, 6.68, 12.807], [5.783, 1.675, 6.067], [3.136, 2.977, 6.073], [5.978, 4.201, 12.642], [4.432, 2.27, 5.34], [1.115, 5.047, 13.146], [7.929, 3.869, 6.41], [2.785, 5.85, 10.4], [2.005, 10.101, 10.22], [6.676, 9.743, 8.024], [6.801, 7.912, 6.282], [5.627, 1.62, 7.701], [6.175, 0.134, 5.625], [1.736, 5.418, 16.038], [0.434, 5.36, 7.025], [0.163, 8.031, 6.332], [10.152, 8.458, 9.512], [0.652, 9.238, 10.507], [3.48, 3.563, 13.339], [3.393, 9.181, 10.096], [0.928, 6.899, 7.238], [2.892, 5.455, 8.815], [7.207, 5.324, 6.3], [6.412, 0.86, 11.734], [1.969, 3.943, 16.718], [2.677, 4.394, 11.085], [1.061, 3.633, 18.071], [10.371, 2.045, 18.815], [1.731, -0.424, 22.23], [10.476, 7.681, 24.24], [6.959, 5.509, 20.538], [10.493, 7.304, 19.037], [3.478, 0.992, 22.713], [3.411, 6.042, 20.576], [3.236, 7.574, 16.667], [6.98, -0.378, 24.184], [8.986, 9.55, 14.803], [10.476, 6.241, 22.716], [5.459, 9.962, 14.949], [9.272, 8.721, 18.208], [8.813, 4.786, 20.033], [5.227, 7.355, 22.426], [2.076, 7.372, 13.952], [1.763, 10.006, 20.08], [6.974, 8.793, 20.002], [5.228, 8.829, 23.815], [8.739, 4.827, 22.23], [3.478, -0.377, 24.186], [8.725, 7.353, 22.428], [3.686, 2.0, 18.733], [3.503, 0.756, 20.575], [10.532, 3.436, 20.337], [6.974, 7.681, 24.243], [5.227, 2.107, 22.423], [6.979, 4.872, 24.185], [5.228, 3.578, 23.813], [1.636, 4.618, 20.096], [10.41, 8.691, 20.53], [10.481, 4.872, 24.19], [3.478, 4.874, 24.188], [3.479, 7.683, 24.24], [8.739, -0.425, 22.23], [1.73, 4.826, 22.231], [10.48, -0.379, 24.188], [3.307, 7.244, 18.703], [10.482, 5.976, 20.647], [8.728, 2.104, 22.428], [4.9, 6.041, 18.45], [10.506, 0.747, 20.46], [10.168, 7.431, 15.844], [1.727, 7.354, 22.429], [1.658, 6.094, 18.668], [9.829, 9.828, 16.646], [3.476, 6.243, 22.715], [6.975, 6.242, 22.716], [1.728, 8.828, 23.815], [5.632, 3.192, 19.019], [8.493, 3.14, 18.867], [3.475, 3.66, 17.291], [5.233, -0.42, 22.23], [10.48, 2.431, 24.237], [8.728, 8.827, 23.815], [6.976, 2.433, 24.239], [1.731, 2.104, 22.426], [1.73, 3.577, 23.815], [8.724, 9.748, 20.073], [3.48, 2.432, 24.24], [1.21, 9.546, 16.115], [5.095, 4.853, 20.043], [6.977, 0.994, 22.714], [3.733, 8.768, 19.94], [8.793, 0.599, 18.465], [8.731, 3.578, 23.814], [5.35, -0.631, 20.204], [7.049, 0.84, 20.539], [7.027, 1.767, 18.67], [10.479, 0.991, 22.713], [5.229, 4.828, 22.229], [3.315, 3.502, 20.046], [10.122, 7.313, 12.971], [9.477, 2.507, 11.948], [4.629, 8.5, 12.449], [5.382, 2.61, 14.778], [1.799, 0.942, 15.961], [5.973, 8.828, 13.666], [9.094, 7.766, 14.457], [1.599, 8.625, 18.627], [9.107, 5.95, 18.538], [1.829, 1.039, 18.655], [5.289, 1.074, 15.804], [8.637, 4.063, 12.437], [10.53, 1.202, 16.76], [1.758, 7.26, 15.765], [7.231, 7.598, 14.158], [4.866, 4.852, 17.018], [6.781, 1.412, 16.678], [3.599, 1.057, 16.615], [5.217, 0.582, 18.612], [1.997, 0.697, 14.135], [8.65, 10.496, 13.186]]}, "run_times": ["melt and quench of 2 cells with the learned potential PET-MAD, 64 runs (165 atoms): 2,270 to 5,485 s each on 4 vCPUs (AMD EPYC, Intel Xeon).", "r²SCAN relaxation, 128 runs (165 atoms): 124 to 843 s each on 16 vCPUs (AMD EPYC, Intel Xeon).", "HSE06 single point, 4 runs (165 atoms): 485 to 1,230 s each on 16 vCPUs (AMD EPYC, Intel Xeon)."]}